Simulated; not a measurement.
{"formula": "BaPdSn", "space_group": "P2_1/c", "property": "surface energy and work function", "of": {"face": "(0 0 1)", "termination": "Pd, with BaSn at 0.67 Å beneath it as cut"}, "method": {"name": "r²SCAN on a slab", "program": "dft", "known_error": "In our r²SCAN tests, work functions were 0.2 eV too low on average and up to 0.7 (37 faces of 16 crystals), and five elements' mean surface energies within 21% of measurement; compounds' are untested."}, "notes": ["The surface stress is rough: in our test on one face of a metal, it went from 0.8 to 1.9 N/m with the mesh and the thickness.", "The cut breaks 8.3 Ba–Pd (3.45 to 3.53 Å), 8.3 Ba–Sn (3.63 to 3.69 Å) and 4.1 Pd–Sn (2.65 Å) bonds per nm², for the two new faces together.", "The slab is bare and stoichiometric. A learned potential (PET-OMat) chose its cut and starting positions, from which r²SCAN relaxed it. A reconstruction may have been missed, and no other thickness was tried.", "The values leave out spin–orbit coupling."], "structure": {"cell": {"a": 6.839, "b": 7.072, "c": 8.575, "beta": 122.19}, "sites": [["Ba", "4e", 0.2127, 0.1401, 0.4138], ["Pd", "4e", 0.3807, 0.6024, 0.3263], ["Sn", "4e", 0.2607, 0.6293, 0.5753]], "relaxed_in": "r²SCAN", "starting_structure": "a calculated one from the Open Quantum Materials Database", "slab": {"atoms": 24, "thickness_A": 14.5, "surface_cell": {"a": 6.84, "b": 7.07, "gamma": 90.0}}}, "values": {"surface_energy_J_per_m2": 0.85, "work_function_eV": 3.17, "tensile_surface_stress_averaged_over_directions_N_per_m": 0.6, "outer_atoms_move_out_from_slab_middle_A": {"Pd": -0.15}}, "ground_state": {"method": "r²SCAN", "program": "dft", "energy_above_hull_meV_per_atom": 0, "magnetic_order": "none"}, "notes_on_the_results": {"notes": ["Another cut of this face gives 0.9 J/m²."]}, "run_times": {"this_property": ["The learned potential PET-OMat, first guess at the structure, which DFT may not use (12 atoms): 7 s on 4 vCPUs (AMD EPYC).", "The learned potential PET-OMat, screening and relaxations of candidate slabs, 3 runs (at most 112 atoms): from 47 s (1 face) to 5.2 min (15 faces) on 16 vCPUs (AMD EPYC), summing to 6.9 min.", "r²SCAN relaxation in a fixed cell, 5 runs (24 atoms, cell with vacuum): from 44 s (30 k-points, 5 steps) to 66 s (30 k-points, 6 steps) on 16 vCPUs, summing to 4.8 min.", "r²SCAN single point, 8 runs: from 18 s (12 atoms, 576 k-points) to 5.0 min (24 atoms, 64 k-points, cell with vacuum) on 16 vCPUs, summing to 10 min.", "Together these used 5.9 vCPU-hours.", "These runs were for 5 cuts of its faces together."]}}